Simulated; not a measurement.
{"formula": "TaCrAl", "space_group": "Imma", "property": "electric field gradients and quadrupole couplings", "method": {"name": "r²SCAN", "program": "dft", "known_error": "In our tests on 74 crystals, none a known magnet or with a U, 83 quadrupole couplings lay typically 10% from the measured ones, but small ones can be far off, and in four salts with nearly degenerate d orbitals Fe's Mössbauer splittings were mostly 1.6 to 3 times too large."}, "notes": ["The gradients are for atoms at rest. Vzz is the tensor's principal value of largest size. A coupling is the size of eQVzz/h, for the isotope's tabulated quadrupole moment Q (Stone, IAEA, INDC(NDS)-0833, 2021).", "Spin–orbit coupling is left out, which can move the gradients at and beside Ta. In our tests it moved some heavy elements' by next to nothing, and Bi's in Bi₂Se₃ by over half.", "The gradients are those of the magnetic state, whose order, uneven filling of the orbitals or slight distortion can give a site a gradient or an asymmetry that the structure's symmetry forbids. Where it makes a site's atoms differ, the largest is given. An NQR line leaves out the hyperfine field of that order, which would split it.", "The remaining notes are on the crystal's structure and ground state.", "r²SCAN puts the magnetic metals Cr, Fe and Co too low in energy beside many of their compounds, so one that has been made can seem unstable, most of all where that element is among its competing phases.", "r²SCAN can give a metal moments that are too large, or that the real one lacks, and can choose the wrong order."], "caution": "Some of these results are doubtful; see the notes after them.", "values": {"sites": {"Ta": {"Vzz_1e21_V_per_m2": 4.35, "asymmetry": 0.68, "isotope": "181Ta", "quadrupole_coupling_size_MHz": 334, "highest_NQR_line_MHz": 68.0}, "Cr": {"Vzz_1e21_V_per_m2": 1.92, "asymmetry": 0.05, "isotope": "53Cr", "quadrupole_coupling_size_MHz": 6.97, "highest_NQR_line_MHz": 3.48}, "Al": {"Vzz_1e21_V_per_m2": -1.76, "asymmetry": 0.94, "Vzz_axis": "at 29° to its shortest bond (to Cr)", "isotope": "27Al", "quadrupole_coupling_size_MHz": 6.25, "highest_NQR_line_MHz": 1.67}}}, "structure": {"cell": {"a": 4.925, "b": 5.121, "c": 7.165}, "sites": [["Ta", "4e", 0, 0.25, 0.6316], ["Cr", "4c", 0.25, 0.25, 0.25], ["Al", "4a", 0, 0, 0]], "relaxed_in": "r²SCAN", "starting_structure": "a calculated one from the Alexandria database"}, "ground_state": {"method": "r²SCAN", "program": "dft", "energy_above_hull_meV_per_atom": 57, "magnetic_order": "antiferromagnetic"}, "notes_on_the_results": {"notes": ["By Löwdin's projections, Al's p orbital along the axis of Vzz holds 0.89 electrons, and the two across it 0.83 each on average. These counts move charge from anions to cations, so they compare only between sites with like neighbours, and to about 0.03 electron. In our tests an imbalance of under 0.2 electron followed the gradient poorly.", "At Ta and Cr, a coarser mesh of k-points may change the gradient by up to a quarter, or by 0.04 × 10²¹ V/m² where it is small.", "Where the asymmetry is near 1, Vzz's sign and axis say little."]}, "run_times": {"this_property": ["r²SCAN single point with electric field gradients, 2 runs (12 atoms, spin-polarised): 19 s (490 k-points) and 37 s (1,080 k-points) on 16 vCPUs (AMD EPYC).", "r²SCAN single point (12 atoms, 490 k-points, spin-polarised): 21 s on 16 vCPUs (AMD EPYC).", "Together these used 21 vCPU-minutes."]}}